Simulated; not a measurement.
{"material": "Pt on Ga₂AsSb(001)", "family": "semiconductors under one contact", "design": {"semiconductor": "Ga2AsSb", "face": "(001)", "contact": "Pt"}, "name": "Pt on Ga₂AsSb(001)", "semiconductor": "Ga2AsSb", "semiconductor_face": "(001)", "contact": "Pt", "contact_structure": "fcc", "contact_space_group": "Fm-3m", "spin": "none, so any magnetic order is left out", "terminating_element": null, "segregated_element": null, "method": "Periodic cells of alternating semiconductor and contact, each with two interfaces and its own orientation of the contact, which takes the strain. The learned potential PET-MAD chose each cell's endings and arrangement. Our DFT code then relaxed all but the semiconductor's middle in r²SCAN (PAW, 480 eV). A barrier joins r²SCAN's Fermi level to the bulk's HSE06 band edges through the electrostatic potential in that middle, with spin–orbit coupling in the valence edge. It and the interface energy are means of the cell's two interfaces. The interface energy is against the bulk semiconductor and the strained contact, whose strain energy is the learned potential's, at the chemical potentials given, which are in the middle of any range that is left free, and against the pure element for any added atoms. That with no reservoir has each cell at the potentials that favour it least, of those that the two crystals allow with the difference between the two mixed elements held as given. A relaxation has settled once its forces are under 0.12 eV/Å and the next step promises under 0.03 eV, or once they are under 0.35 eV/Å and two steps have gained under 0.03 eV.", "check_against_measurements": {"summary": "The calculated electron barriers were compared with 84 published values, for cleanly laid metals and a few silicides on 16 semiconductors, and their difference between two semiconductors under one contact was 0.42 eV off (root mean square), or 0.38 eV without two partly finished cases. Diamond, SiC, GaN and ZnO were then set aside, as their barriers had been 0.6 to 1.2 eV off in separate checks of changing the contact, and on the other eleven it was 0.30 eV off, against 0.58 eV for predicting none, with barriers that were 0.16 eV too low on average, and nearly 0.4 eV on ZnS, ZnTe and CdTe. The difference between two contacts on one III–V crystal was worse than predicting none, and so was that between two nitrides or other such compounds on Si or Ge. On Ge, counting a later comparison, six of the seven contacts that were calculated under 0.35 eV measure 0.49 to 0.60. The ordered alloys, InAs, GaSb, AlSb, AlP, BP, BAs, BeTe, CdSe, the polar faces of CdS, compound contacts on any of these but Si and Ge, hole barriers, interface energies and the effect of changing the face are unchecked.", "properties": {"electron barrier": {"bar": "missed, with an error in a change of 0.42 eV, against a bar of 0.40 and 1.50 for predicting no change, once two partly finished cases are counted", "least_change_taken_as_resolved": "0.45 eV"}}, "failed": {"a barrier's change between two contacts on one III–V crystal": "an error in a change of 0.22 eV, against a bar of 0.40 and 0.17 for predicting no change", "a barrier's change between two nitrides or other such compounds on Si or Ge": "an error in a change of 0.36 eV, against a bar of 0.40 and 0.26 for predicting no change"}}, "notes": ["arsenic's chemical potential is against its layers as r²SCAN relaxed them, which lie much further apart than in grey arsenic", "every interface is clean and at 0 K; the search lets the outer 3 to 4 Å of each crystal mix, which for a reactive metal can take up most or all of the contact, as that may be only 11 Å thick", "the search is short and can miss the lowest arrangement, and the barriers have no image lowering or band bending", "the k-mesh is shifted to leave out the zone's centre, so states at a band's very edge aren't sampled; a negative barrier means that the Fermi level lies in the band, and its size is rough", "VASP supplied the band edges' small steps from the k-mesh to the true extrema, and the spin–orbit shift", "the two mixed elements' chemical potentials differ as the energies of formation of GaAs and GaSb do, or as nearly as the contact allows", "Ga₂AsSb is an ordered crystal, which stands for the alloy with equal parts", "a parent compound's calculated gap is 0.2 to 0.4 eV too narrow, so this crystal's is probably narrower than the real alloy's"], "caution": "Some of these results are doubtful; see the notes after them.", "electron_barrier_eV": 0.25, "hole_barrier_eV": 0.16, "hse06_band_gap_eV": 0.41, "interface_energy_J_per_m2": null, "interface_energy_with_no_reservoir_J_per_m2": null, "values_are": "means over the cells", "cells_without_a_result": 0, "barrier_standard_error_eV": 0.07, "barrier_standard_error_is": "from the 0.14 eV by which such a contact's cells usually scatter", "chemical_potentials_against_the_elements_eV": {"Ga": -0.2, "As": -0.63, "Sb": -0.2, "Pt": 0.0}, "cells": [{"contact_face": "(100)", "contact_strains_percent": [-0.1, -0.1], "area_angstrom2": 69.7, "formula": "As15Ga37Pt61Sb16", "electron_barrier_eV": 0.32, "hole_barrier_eV": 0.09, "interface_energy_J_per_m2": null, "rough_electron_barriers_at_the_semiconductors_upper_and_lower_faces_from_the_field_in_its_middle_eV": [0.24, 0.4], "depth_of_the_deepest_atom_whose_bonding_differs_from_the_bulks_angstrom": 4.4, "k_mesh": [4, 4, 1], "largest_force_eV_per_angstrom": 0.086, "relaxation_settled": true, "thickest_mixed_layer_angstrom": 3.9, "contact_atoms": 61, "contact_atoms_over_3.6_angstrom_from_the_semiconductors": 26, "structure_from_the_learned_potential": {"lattice_angstrom": [[8.351, 0.0, 0.0], [0.0, 8.351, 0.0], [-1.667, 0.525, 36.992]], "species": ["Pt", "Pt", "Pt", "Pt", "Pt", "Pt", "Pt", "Pt", "Pt", "Ga", "Ga", "Ga", "Ga", "Pt", "Ga", "Pt", "Sb", "Pt", "Pt", "Pt", "Pt", "Pt", "Pt", "Sb", "Sb", "Ga", "Ga", "Ga", "Ga", "As", "As", "As", "As", "Ga", "Ga", "Ga", "Ga", "Sb", "Sb", "Sb", "Sb", "Ga", "Ga", "Ga", "Ga", "As", "As", "As", "As", "Ga", "Ga", "Ga", "Ga", "Sb", "Sb", "Sb", "Sb", "Ga", "Ga", "Ga", "Ga", "As", "As", "As", "As", "Ga", "Ga", "Ga", "Ga", "Sb", "Sb", "Sb", "Sb", "Ga", "Ga", "Pt", "Sb", "Pt", "Ga", "Ga", "Pt", "As", "As", "Pt", "As", "Pt", "Pt", "Pt", "Pt", "Ga", "Ga", "Ga", "Ga", "Pt", "Pt", "Pt", "Pt", "Pt", "Pt", "Pt", "Pt", "Pt", "Pt", "Pt", "Pt", "Pt", "Pt", "Pt", "Pt", "Pt", "Pt", "Pt", "Pt", "Pt", "Pt", "Pt", "Pt", "Pt", "Pt", "Pt", "Pt", "Pt", "Pt", "Pt", "Pt", "Pt", "Pt", "Pt", "Pt"], "cartesian_positions_angstrom": [[6.114, 3.359, -14.412], [3.358, 6.159, -14.325], [0.501, 3.368, -14.35], [3.284, 3.352, -14.345], [0.553, 6.164, -14.352], [6.174, 6.153, -14.251], [6.113, 0.537, -14.16], [0.536, 0.552, -14.13], [3.315, 0.532, -14.07], [4.766, 2.106, -12.693], [1.822, 2.091, -12.578], [1.868, 7.369, -12.434], [4.842, 7.258, -12.409], [1.862, 4.79, -12.363], [7.517, 7.971, -12.192], [4.796, 4.694, -12.316], [7.473, 4.813, -12.296], [7.428, 2.154, -12.109], [3.449, 0.477, -11.07], [3.254, 3.192, -10.64], [0.35, 6.408, -10.524], [3.31, 6.045, -10.41], [6.084, 7.652, -10.123], [5.678, 1.992, -10.043], [0.727, 2.239, -9.949], [0.077, 8.137, -8.791], [0.15, 4.636, -8.781], [3.864, 7.802, -8.758], [4.094, 4.517, -8.652], [6.222, 8.245, -7.391], [6.297, 4.239, -7.429], [2.036, -0.022, -7.201], [2.092, 4.246, -7.2], [6.266, 6.22, -5.937], [6.255, 2.107, -6.023], [2.091, 6.281, -5.84], [2.091, 2.115, -5.898], [8.351, 6.264, -4.326], [0.0, 2.088, -4.326], [4.176, 6.264, -4.326], [4.176, 2.088, -4.326], [0.0, 0.0, -2.748], [0.0, 4.176, -2.748], [4.176, 0.0, -2.748], [4.176, 4.176, -2.748], [6.264, 8.351, -1.374], [6.264, 4.176, -1.374], [2.088, 0.0, -1.374], [2.088, 4.176, -1.374], [6.264, 6.264, 0.0], [6.264, 2.088, 0.0], [2.088, 6.264, 0.0], [2.088, 2.088, 0.0], [8.351, 6.264, 1.579], [0.0, 2.088, 1.579], [4.176, 6.264, 1.579], [4.176, 2.088, 1.579], [0.0, 0.0, 3.158], [0.0, 4.176, 3.158], [4.176, 0.0, 3.158], [4.176, 4.176, 3.158], [6.264, 8.351, 4.531], [6.264, 4.176, 4.531], [2.088, 0.0, 4.531], [2.088, 4.176, 4.531], [6.212, 6.274, 5.932], [6.296, 2.069, 5.939], [2.056, 6.312, 5.973], [2.28, 2.063, 5.815], [0.184, 1.797, 7.382], [8.283, 6.327, 7.552], [4.165, 6.705, 7.574], [4.175, 1.92, 7.65], [3.428, 4.343, 8.492], [0.414, 4.088, 8.9], [8.139, 8.305, 9.257], [6.687, 2.45, 9.642], [4.103, 6.756, 10.287], [3.803, 0.846, 10.42], [1.506, 7.023, 10.565], [2.118, 4.558, 10.643], [6.724, 7.03, 10.863], [4.612, 4.054, 10.852], [7.422, 1.187, 11.771], [0.78, 3.054, 12.166], [3.284, 2.428, 12.243], [8.406, 5.518, 12.311], [3.007, 7.981, 12.578], [5.659, 5.342, 12.624], [3.016, 5.426, 12.973], [5.658, 8.015, 13.041], [5.801, 2.65, 13.04], [0.479, 7.975, 13.09], [1.532, 3.816, 14.359], [7.26, 1.107, 14.566], [7.197, 6.654, 14.627], [4.416, 1.143, 14.629], [1.702, 1.123, 14.654], [4.306, 3.916, 14.65], [7.186, 3.917, 14.668], [1.644, 6.586, 14.771], [4.404, 6.692, 14.804], [3.006, 5.252, 16.747], [3.02, 2.532, 16.663], [3.038, 8.086, 16.738], [8.614, 5.256, 16.677], [8.608, 2.493, 16.618], [8.601, 8.077, 16.7], [5.801, 5.278, 16.7], [5.813, 2.489, 16.671], [5.853, 8.103, 16.702], [1.629, 3.877, 18.668], [1.651, 1.117, 18.676], [1.653, 6.689, 18.713], [7.214, 3.875, 18.615], [7.225, 1.112, 18.72], [7.228, 6.692, 18.658], [4.425, 3.871, 18.673], [4.442, 1.109, 18.72], [4.446, 6.7, 18.681], [8.609, 2.48, 20.675], [8.641, 8.098, 20.706], [8.603, 5.273, 20.616], [5.831, 2.485, 20.689], [5.845, 8.065, 20.717], [5.834, 5.294, 20.588], [3.012, 2.467, 20.677], [3.066, 8.083, 20.728], [3.058, 5.284, 20.636]]}, "structure_relaxed_in_r2scan": {"lattice_angstrom": [[8.351, 0.0, 0.0], [0.0, 8.351, 0.0], [-1.685, 0.561, 36.995]], "species": ["Pt", "Pt", "Pt", "Pt", "Pt", "Pt", "Pt", "Pt", "Pt", "Ga", "Ga", "Ga", "Ga", "Pt", "Ga", "Pt", "Sb", "Pt", "Pt", "Pt", "Pt", "Pt", "Pt", "Sb", "Sb", "Ga", "Ga", "Ga", "Ga", "As", "As", "As", "As", "Ga", "Ga", "Ga", "Ga", "Sb", "Sb", "Sb", "Sb", "Ga", "Ga", "Ga", "Ga", "As", "As", "As", "As", "Ga", "Ga", "Ga", "Ga", "Sb", "Sb", "Sb", "Sb", "Ga", "Ga", "Ga", "Ga", "As", "As", "As", "As", "Ga", "Ga", "Ga", "Ga", "Sb", "Sb", "Sb", "Sb", "Ga", "Ga", "Pt", "Sb", "Pt", "Ga", "Ga", "Pt", "As", "As", "Pt", "As", "Pt", "Pt", "Pt", "Pt", "Ga", "Ga", "Ga", "Ga", "Pt", "Pt", "Pt", "Pt", "Pt", "Pt", "Pt", "Pt", "Pt", "Pt", "Pt", "Pt", "Pt", "Pt", "Pt", "Pt", "Pt", "Pt", "Pt", "Pt", "Pt", "Pt", "Pt", "Pt", "Pt", "Pt", "Pt", "Pt", "Pt", "Pt", "Pt", "Pt", "Pt", "Pt", "Pt", "Pt"], "cartesian_positions_angstrom": [[6.102, 3.344, -14.447], [3.378, 6.154, -14.37], [0.487, 3.36, -14.348], [3.282, 3.347, -14.368], [0.574, 6.157, -14.414], [6.194, 6.134, -14.276], [6.121, 0.515, -14.133], [0.543, 0.531, -14.118], [3.329, 0.518, -14.051], [4.766, 2.114, -12.698], [1.84, 2.089, -12.594], [1.871, 7.37, -12.447], [4.876, 7.265, -12.407], [1.893, 4.803, -12.401], [7.554, 8.023, -12.138], [4.802, 4.716, -12.33], [7.501, 4.828, -12.324], [7.39, 2.186, -12.138], [3.459, 0.47, -11.059], [3.25, 3.212, -10.667], [0.403, 6.414, -10.514], [3.322, 6.042, -10.428], [6.131, 7.654, -10.102], [5.646, 1.973, -10.032], [0.689, 2.264, -9.974], [0.075, 8.16, -8.794], [0.134, 4.64, -8.778], [3.893, 7.769, -8.751], [4.075, 4.519, -8.644], [6.232, 8.246, -7.378], [6.285, 4.25, -7.415], [2.046, -0.041, -7.216], [2.066, 4.236, -7.183], [6.263, 6.22, -5.922], [6.252, 2.124, -6.018], [2.092, 6.273, -5.834], [2.09, 2.107, -5.896], [8.351, 6.264, -4.326], [0.0, 2.088, -4.326], [4.176, 6.264, -4.326], [4.176, 2.088, -4.326], [0.0, 0.0, -2.748], [0.0, 4.176, -2.748], [4.176, 0.0, -2.748], [4.176, 4.176, -2.748], [6.264, 8.351, -1.374], [6.264, 4.176, -1.374], [2.088, 0.0, -1.374], [2.088, 4.176, -1.374], [6.264, 6.264, 0.0], [6.264, 2.088, 0.0], [2.088, 6.264, 0.0], [2.088, 2.088, 0.0], [8.351, 6.264, 1.579], [0.0, 2.088, 1.579], [4.176, 6.264, 1.579], [4.176, 2.088, 1.579], [0.0, 0.0, 3.158], [0.0, 4.176, 3.158], [4.176, 0.0, 3.158], [4.176, 4.176, 3.158], [6.264, 8.351, 4.531], [6.264, 4.176, 4.531], [2.088, 0.0, 4.531], [2.088, 4.176, 4.531], [6.209, 6.279, 5.936], [6.289, 2.069, 5.953], [2.054, 6.321, 5.99], [2.28, 2.06, 5.811], [0.196, 1.838, 7.384], [8.285, 6.342, 7.55], [4.174, 6.626, 7.623], [4.149, 1.785, 7.644], [3.375, 4.229, 8.427], [0.391, 4.109, 8.887], [8.166, 8.32, 9.256], [6.686, 2.44, 9.645], [4.153, 6.721, 10.318], [3.754, 0.812, 10.388], [1.542, 7.026, 10.567], [2.125, 4.577, 10.618], [6.78, 7.024, 10.882], [4.608, 4.045, 10.858], [7.445, 1.155, 11.759], [0.778, 3.034, 12.056], [3.273, 2.424, 12.207], [8.423, 5.556, 12.341], [3.029, 7.973, 12.587], [5.636, 5.331, 12.641], [3.037, 5.427, 12.988], [5.675, 8.012, 13.072], [5.814, 2.66, 13.05], [0.514, 7.985, 13.11], [1.501, 3.8, 14.232], [7.288, 1.134, 14.549], [7.208, 6.664, 14.652], [4.435, 1.17, 14.637], [1.733, 1.135, 14.686], [4.285, 3.92, 14.689], [7.173, 3.935, 14.713], [1.654, 6.565, 14.793], [4.406, 6.703, 14.849], [3.001, 5.244, 16.778], [3.013, 2.543, 16.688], [3.053, 8.102, 16.741], [8.616, 5.244, 16.685], [8.606, 2.503, 16.616], [8.613, 8.087, 16.687], [5.806, 5.276, 16.723], [5.817, 2.497, 16.698], [5.874, 8.127, 16.699], [1.619, 3.882, 18.688], [1.66, 1.124, 18.654], [1.655, 6.695, 18.71], [7.208, 3.886, 18.637], [7.225, 1.126, 18.729], [7.231, 6.711, 18.647], [4.42, 3.871, 18.703], [4.447, 1.108, 18.726], [4.447, 6.707, 18.673], [8.593, 2.48, 20.691], [8.655, 8.13, 20.685], [8.597, 5.291, 20.61], [5.823, 2.484, 20.698], [5.84, 8.102, 20.715], [5.829, 5.314, 20.582], [2.994, 2.454, 20.689], [3.069, 8.108, 20.717], [3.049, 5.302, 20.63]]}}, {"contact_face": "(100)", "contact_strains_percent": [-5.2, -5.2], "area_angstrom2": 69.7, "formula": "As15Ga37Pt71Sb16", "electron_barrier_eV": 0.12, "hole_barrier_eV": 0.29, "interface_energy_J_per_m2": null, "rough_electron_barriers_at_the_semiconductors_upper_and_lower_faces_from_the_field_in_its_middle_eV": [0.19, 0.05], "depth_of_the_deepest_atom_whose_bonding_differs_from_the_bulks_angstrom": 4.5, "k_mesh": [4, 4, 1], "largest_force_eV_per_angstrom": 0.065, "relaxation_settled": true, "thickest_mixed_layer_angstrom": 6.2, "contact_atoms": 71, "contact_atoms_over_3.6_angstrom_from_the_semiconductors": 24, "structure_from_the_learned_potential": {"lattice_angstrom": [[8.351, 0.0, 0.0], [0.0, 8.351, 0.0], [-3.325, 0.407, 39.141]], "species": ["Pt", "Pt", "Pt", "Pt", "Pt", "Pt", "Pt", "Pt", "Pt", "Ga", "Ga", "Ga", "Pt", "Pt", "Pt", "Pt", "Ga", "Pt", "Pt", "Sb", "Pt", "Pt", "Pt", "Pt", "Sb", "Pt", "Sb", "Sb", "Pt", "Ga", "Ga", "Ga", "Ga", "As", "As", "As", "As", "Ga", "Ga", "Ga", "Ga", "Sb", "Sb", "Sb", "Sb", "Ga", "Ga", "Ga", "Ga", "As", "As", "As", "As", "Ga", "Ga", "Ga", "Ga", "Sb", "Sb", "Sb", "Sb", "Ga", "Ga", "Ga", "Ga", "As", "As", "As", "As", "Ga", "Ga", "Ga", "Ga", "Sb", "Sb", "Sb", "Sb", "Ga", "Ga", "Ga", "Pt", "Pt", "Pt", "Ga", "Ga", "Pt", "As", "Pt", "Pt", "Pt", "As", "Pt", "Ga", "Pt", "Pt", "Pt", "As", "Pt", "Pt", "Ga", "Pt", "Pt", "Pt", "Pt", "Ga", "Pt", "Ga", "Pt", "Pt", "Pt", "Pt", "Pt", "Pt", "Pt", "Pt", "Pt", "Pt", "Pt", "Pt", "Pt", "Pt", "Pt", "Pt", "Pt", "Pt", "Pt", "Pt", "Pt", "Pt", "Pt", "Pt", "Pt", "Pt", "Pt", "Pt", "Pt", "Pt", "Pt", "Pt"], "cartesian_positions_angstrom": [[3.766, 8.11, -15.499], [5.344, 2.989, -15.537], [4.596, 5.564, -15.553], [7.984, 3.568, -15.496], [6.385, 0.594, -15.382], [2.098, 4.63, -15.408], [7.163, 6.263, -15.344], [1.28, 7.36, -15.101], [2.019, 1.914, -15.143], [3.919, 4.015, -13.744], [0.463, 5.142, -13.657], [7.634, 7.885, -13.499], [4.419, 1.433, -13.495], [8.043, 1.936, -13.361], [5.267, 7.059, -13.344], [6.429, 4.392, -13.212], [2.053, 0.428, -13.108], [2.632, 6.168, -12.849], [2.031, 3.059, -12.53], [6.035, 2.211, -11.594], [0.485, 7.794, -11.297], [3.82, 8.283, -11.244], [0.245, 4.9, -11.154], [4.271, 4.314, -11.131], [6.248, 6.127, -11.068], [0.134, 2.114, -10.482], [2.41, 6.166, -10.212], [2.757, 2.133, -10.2], [6.339, 0.122, -9.85], [0.234, 0.314, -8.794], [8.341, 3.938, -8.834], [4.129, 0.005, -8.715], [4.158, 4.114, -8.658], [6.338, 8.359, -7.272], [6.281, 4.163, -7.36], [2.133, 0.011, -7.235], [2.048, 4.179, -7.296], [6.265, 6.232, -5.935], [6.258, 2.119, -5.919], [2.082, 6.237, -5.9], [2.095, 2.128, -5.889], [8.351, 6.264, -4.326], [0.0, 2.088, -4.326], [4.176, 6.264, -4.326], [4.176, 2.088, -4.326], [0.0, 0.0, -2.748], [0.0, 4.176, -2.748], [4.176, 0.0, -2.748], [4.176, 4.176, -2.748], [6.264, 8.351, -1.374], [6.264, 4.176, -1.374], [2.088, 0.0, -1.374], [2.088, 4.176, -1.374], [6.264, 6.264, 0.0], [6.264, 2.088, 0.0], [2.088, 6.264, 0.0], [2.088, 2.088, 0.0], [8.351, 6.264, 1.579], [0.0, 2.088, 1.579], [4.176, 6.264, 1.579], [4.176, 2.088, 1.579], [0.0, 0.0, 3.158], [0.0, 4.176, 3.158], [4.176, 0.0, 3.158], [4.176, 4.176, 3.158], [6.264, 8.351, 4.531], [6.264, 4.176, 4.531], [2.088, 0.0, 4.531], [2.088, 4.176, 4.531], [6.236, 6.233, 5.971], [6.3, 2.14, 5.843], [1.955, 6.266, 5.949], [2.145, 2.034, 5.88], [0.051, 2.235, 7.411], [4.26, 2.277, 7.462], [4.056, 6.228, 7.495], [8.243, 6.323, 7.752], [1.367, 3.976, 8.933], [4.967, 0.266, 8.939], [7.817, 0.31, 9.052], [3.816, 4.213, 9.1], [3.724, 6.856, 10.13], [8.104, 5.198, 10.304], [1.362, 7.142, 10.529], [5.651, 5.201, 10.484], [6.375, 7.591, 10.829], [2.262, 2.208, 11.565], [4.304, 1.037, 11.217], [0.205, 0.886, 11.387], [2.285, 4.642, 11.362], [7.282, 3.072, 11.678], [4.805, 3.521, 12.043], [3.911, 7.391, 12.619], [1.368, 6.958, 13.03], [5.833, 5.849, 13.161], [0.18, 4.455, 13.185], [7.401, 7.766, 13.165], [2.451, 0.995, 13.631], [6.26, 1.574, 13.469], [2.972, 4.847, 13.71], [4.798, 3.699, 14.885], [3.697, 6.889, 15.098], [1.9, 3.114, 15.185], [0.53, 0.161, 15.294], [4.372, 1.194, 15.158], [6.234, 7.715, 15.302], [7.776, 2.505, 15.256], [7.082, 4.94, 15.385], [1.247, 5.79, 15.44], [3.716, 2.508, 17.179], [1.252, 1.671, 17.428], [7.096, 0.918, 17.339], [4.611, 0.04, 17.432], [2.937, 4.998, 17.376], [0.381, 4.171, 17.421], [6.183, 3.354, 17.366], [2.125, 7.548, 17.342], [7.912, 6.748, 17.466], [5.391, 5.881, 17.275], [2.053, 3.362, 19.437], [7.887, 2.576, 19.497], [5.422, 1.722, 19.442], [2.957, 0.857, 19.457], [1.253, 5.906, 19.522], [7.063, 5.102, 19.515], [4.553, 4.215, 19.431], [0.43, 0.062, 19.506], [6.26, 7.591, 19.618], [3.773, 6.707, 19.469], [0.373, 4.246, 21.585], [6.236, 3.392, 21.549], [3.771, 2.487, 21.53], [1.237, 1.761, 21.558], [7.924, 6.798, 21.648], [5.416, 5.899, 21.659], [2.93, 5.025, 21.551], [7.086, 0.945, 21.668], [4.668, 0.058, 21.776], [2.168, 7.618, 21.586]]}, "structure_relaxed_in_r2scan": {"lattice_angstrom": [[8.351, 0.0, 0.0], [0.0, 8.351, 0.0], [-3.316, 0.337, 39.136]], "species": ["Pt", "Pt", "Pt", "Pt", "Pt", "Pt", "Pt", "Pt", "Pt", "Ga", "Ga", "Ga", "Pt", "Pt", "Pt", "Pt", "Ga", "Pt", "Pt", "Sb", "Pt", "Pt", "Pt", "Pt", "Sb", "Pt", "Sb", "Sb", "Pt", "Ga", "Ga", "Ga", "Ga", "As", "As", "As", "As", "Ga", "Ga", "Ga", "Ga", "Sb", "Sb", "Sb", "Sb", "Ga", "Ga", "Ga", "Ga", "As", "As", "As", "As", "Ga", "Ga", "Ga", "Ga", "Sb", "Sb", "Sb", "Sb", "Ga", "Ga", "Ga", "Ga", "As", "As", "As", "As", "Ga", "Ga", "Ga", "Ga", "Sb", "Sb", "Sb", "Sb", "Ga", "Ga", "Ga", "Pt", "Pt", "Pt", "Ga", "Ga", "Pt", "As", "Pt", "Pt", "Pt", "As", "Pt", "Ga", "Pt", "Pt", "Pt", "As", "Pt", "Pt", "Ga", "Pt", "Pt", "Pt", "Pt", "Ga", "Pt", "Ga", "Pt", "Pt", "Pt", "Pt", "Pt", "Pt", "Pt", "Pt", "Pt", "Pt", "Pt", "Pt", "Pt", "Pt", "Pt", "Pt", "Pt", "Pt", "Pt", "Pt", "Pt", "Pt", "Pt", "Pt", "Pt", "Pt", "Pt", "Pt", "Pt", "Pt", "Pt", "Pt"], "cartesian_positions_angstrom": [[3.747, 8.163, -15.509], [5.361, 3.042, -15.534], [4.586, 5.617, -15.543], [7.995, 3.607, -15.511], [6.364, 0.636, -15.378], [2.094, 4.676, -15.444], [7.149, 6.314, -15.347], [1.269, 7.425, -15.151], [1.971, 1.946, -15.128], [3.88, 4.028, -13.76], [0.459, 5.2, -13.676], [7.648, 7.966, -13.513], [4.376, 1.458, -13.493], [8.04, 2.019, -13.381], [5.268, 7.136, -13.338], [6.409, 4.462, -13.277], [1.994, 0.46, -13.101], [2.62, 6.214, -12.9], [2.05, 3.075, -12.473], [6.036, 2.262, -11.633], [0.469, 7.742, -11.275], [3.77, 8.322, -11.254], [0.224, 4.848, -11.16], [4.28, 4.345, -11.115], [6.267, 6.113, -11.103], [0.101, 2.062, -10.462], [2.424, 6.164, -10.255], [2.713, 2.115, -10.152], [6.315, 0.129, -9.938], [0.212, 0.25, -8.787], [8.329, 3.918, -8.842], [4.128, -0.038, -8.734], [4.17, 4.098, -8.658], [6.356, 8.333, -7.302], [6.286, 4.133, -7.336], [2.131, -0.019, -7.224], [2.041, 4.171, -7.291], [6.265, 6.222, -5.939], [6.262, 2.079, -5.925], [2.083, 6.218, -5.89], [2.092, 2.111, -5.892], [8.351, 6.264, -4.326], [0.0, 2.088, -4.326], [4.176, 6.264, -4.326], [4.176, 2.088, -4.326], [0.0, 0.0, -2.748], [0.0, 4.176, -2.748], [4.176, 0.0, -2.748], [4.176, 4.176, -2.748], [6.264, 8.351, -1.374], [6.264, 4.176, -1.374], [2.088, 0.0, -1.374], [2.088, 4.176, -1.374], [6.264, 6.264, 0.0], [6.264, 2.088, 0.0], [2.088, 6.264, 0.0], [2.088, 2.088, 0.0], [8.351, 6.264, 1.579], [0.0, 2.088, 1.579], [4.176, 6.264, 1.579], [4.176, 2.088, 1.579], [0.0, 0.0, 3.158], [0.0, 4.176, 3.158], [4.176, 0.0, 3.158], [4.176, 4.176, 3.158], [6.264, 8.351, 4.531], [6.264, 4.176, 4.531], [2.088, 0.0, 4.531], [2.088, 4.176, 4.531], [6.199, 6.23, 6.005], [6.284, 2.146, 5.84], [1.936, 6.254, 5.969], [2.124, 2.028, 5.885], [0.033, 2.288, 7.405], [4.249, 2.264, 7.44], [4.012, 6.205, 7.56], [8.219, 6.388, 7.755], [1.36, 3.983, 8.955], [4.989, 0.391, 9.043], [7.822, 0.365, 9.055], [3.815, 4.151, 9.162], [3.771, 6.897, 10.124], [8.135, 5.3, 10.271], [1.409, 7.209, 10.493], [5.663, 5.207, 10.507], [6.409, 7.598, 10.804], [2.309, 2.225, 11.574], [4.39, 1.053, 11.367], [0.267, 0.902, 11.386], [2.28, 4.664, 11.367], [7.297, 3.105, 11.609], [4.771, 3.575, 12.107], [3.942, 7.333, 12.647], [1.374, 6.913, 12.979], [5.962, 5.88, 13.103], [0.223, 4.368, 13.216], [7.448, 7.84, 13.161], [2.436, 0.953, 13.624], [6.348, 1.672, 13.475], [2.982, 4.872, 13.734], [4.825, 3.736, 14.897], [3.69, 6.908, 15.115], [2.0, 3.096, 15.177], [0.517, 0.145, 15.302], [4.38, 1.229, 15.109], [6.209, 7.754, 15.269], [7.866, 2.534, 15.338], [7.096, 4.964, 15.365], [1.248, 5.778, 15.416], [3.73, 2.495, 17.197], [1.26, 1.66, 17.404], [7.085, 0.903, 17.355], [4.586, 0.028, 17.394], [2.952, 4.984, 17.354], [0.389, 4.161, 17.407], [6.188, 3.353, 17.346], [2.109, 7.524, 17.354], [7.908, 6.734, 17.426], [5.385, 5.883, 17.248], [2.065, 3.342, 19.436], [7.888, 2.552, 19.493], [5.413, 1.705, 19.444], [2.951, 0.838, 19.46], [1.26, 5.88, 19.491], [7.063, 5.087, 19.484], [4.566, 4.206, 19.438], [0.425, 0.042, 19.502], [6.251, 7.575, 19.571], [3.775, 6.696, 19.471], [0.385, 4.22, 21.573], [6.251, 3.384, 21.544], [3.768, 2.492, 21.533], [1.24, 1.729, 21.561], [7.937, 6.777, 21.617], [5.424, 5.905, 21.647], [2.934, 5.03, 21.558], [7.076, 0.924, 21.657], [4.653, 0.054, 21.753], [2.166, 7.592, 21.59]]}}, {"contact_face": "(100)", "contact_strains_percent": [6.0, 6.0], "area_angstrom2": 69.7, "formula": "As16Ga36Pt66Sb16", "electron_barrier_eV": 0.21, "hole_barrier_eV": 0.2, "interface_energy_J_per_m2": null, "rough_electron_barriers_at_the_semiconductors_upper_and_lower_faces_from_the_field_in_its_middle_eV": [0.15, 0.28], "depth_of_the_deepest_atom_whose_bonding_differs_from_the_bulks_angstrom": 4.3, "k_mesh": [4, 4, 1], "largest_force_eV_per_angstrom": 0.088, "relaxation_settled": true, "thickest_mixed_layer_angstrom": 4.4, "contact_atoms": 66, "contact_atoms_over_3.6_angstrom_from_the_semiconductors": 27, "structure_from_the_learned_potential": {"lattice_angstrom": [[8.351, 0.0, 0.0], [0.0, 8.351, 0.0], [-0.468, 2.234, 38.46]], "species": ["Pt", "Pt", "Pt", "Pt", "Pt", "Pt", "Pt", "Pt", "Pt", "Ga", "Ga", "Ga", "Ga", "Pt", "Pt", "Pt", "Pt", "Pt", "Pt", "Pt", "Sb", "Sb", "Sb", "Sb", "Pt", "Ga", "Ga", "Ga", "Ga", "As", "As", "As", "As", "Ga", "Ga", "Ga", "Ga", "Sb", "Sb", "Sb", "Sb", "Ga", "Ga", "Ga", "Ga", "As", "As", "As", "As", "Ga", "Ga", "Ga", "Ga", "Sb", "Sb", "Sb", "Sb", "Ga", "Ga", "Ga", "Ga", "As", "As", "As", "As", "Ga", "Ga", "Ga", "Ga", "Sb", "Sb", "Sb", "Sb", "Ga", "Pt", "Ga", "Ga", "Ga", "Pt", "Pt", "As", "Pt", "Pt", "As", "Ga", "Pt", "As", "Pt", "Pt", "Pt", "Ga", "Ga", "Ga", "As", "Pt", "Pt", "Pt", "Pt", "Pt", "Pt", "Pt", "Pt", "Pt", "Pt", "Pt", "Pt", "Pt", "Pt", "Pt", "Pt", "Pt", "Pt", "Pt", "Pt", "Pt", "Pt", "Pt", "Pt", "Pt", "Pt", "Pt", "Pt", "Pt", "Pt", "Pt", "Pt", "Pt", "Pt", "Pt", "Pt", "Pt", "Pt", "Pt", "Pt"], "cartesian_positions_angstrom": [[2.207, 1.895, -14.623], [6.091, 2.252, -14.635], [0.156, 8.215, -14.621], [8.202, 4.38, -14.641], [4.114, 4.167, -14.478], [4.204, 8.308, -14.484], [2.074, 6.165, -14.453], [6.293, 6.377, -14.468], [-0.031, 2.126, -13.2], [1.895, 3.946, -13.117], [6.431, 0.23, -13.122], [4.192, 6.241, -13.039], [0.006, 6.291, -12.86], [4.154, 2.065, -12.615], [6.323, 4.289, -12.514], [2.03, 8.222, -12.494], [4.761, 8.151, -11.249], [3.594, 4.353, -11.256], [8.055, 0.598, -11.023], [0.288, 3.591, -11.002], [6.062, 2.327, -10.649], [2.268, 1.846, -10.628], [5.808, 5.916, -10.434], [2.565, 6.593, -10.426], [0.007, 6.272, -10.316], [4.015, 0.081, -8.787], [4.332, 4.086, -8.793], [8.189, 8.17, -8.678], [0.158, 4.377, -8.665], [6.123, 8.34, -7.304], [6.373, 4.132, -7.286], [1.971, 0.049, -7.284], [2.228, 4.196, -7.302], [6.249, 6.244, -5.924], [6.264, 2.06, -5.911], [2.102, 6.291, -5.922], [2.088, 2.122, -5.911], [8.351, 6.264, -4.326], [0.0, 2.088, -4.326], [4.176, 6.264, -4.326], [4.176, 2.088, -4.326], [0.0, 0.0, -2.748], [0.0, 4.176, -2.748], [4.176, 0.0, -2.748], [4.176, 4.176, -2.748], [6.264, 8.351, -1.374], [6.264, 4.176, -1.374], [2.088, 0.0, -1.374], [2.088, 4.176, -1.374], [6.264, 6.264, 0.0], [6.264, 2.088, 0.0], [2.088, 6.264, 0.0], [2.088, 2.088, 0.0], [8.351, 6.264, 1.579], [0.0, 2.088, 1.579], [4.176, 6.264, 1.579], [4.176, 2.088, 1.579], [0.0, 0.0, 3.158], [0.0, 4.176, 3.158], [4.176, 0.0, 3.158], [4.176, 4.176, 3.158], [6.264, 8.351, 4.531], [6.264, 4.176, 4.531], [2.088, 0.0, 4.531], [2.088, 4.176, 4.531], [6.336, 6.248, 5.878], [6.14, 2.092, 5.951], [2.214, 6.286, 5.893], [2.062, 2.089, 5.913], [0.102, 6.414, 7.466], [8.292, 2.451, 7.457], [4.285, 5.869, 7.549], [4.04, 1.957, 7.59], [7.981, 0.365, 8.944], [6.193, 6.996, 9.046], [3.996, 8.169, 9.23], [0.205, 4.47, 9.305], [3.914, 3.904, 9.474], [0.167, 2.171, 10.704], [5.885, 3.135, 10.778], [2.202, 6.963, 10.845], [2.074, 4.483, 10.994], [8.073, 7.685, 11.143], [4.595, 1.224, 11.243], [5.701, 6.472, 11.338], [7.678, 4.897, 11.607], [2.294, 1.999, 11.961], [3.721, 6.174, 12.761], [1.677, 8.205, 12.92], [5.726, 8.415, 12.995], [7.583, 1.961, 12.953], [5.481, 4.214, 13.026], [7.754, 6.633, 13.471], [1.739, 4.485, 13.482], [1.738, 2.205, 14.471], [7.795, 4.221, 14.471], [5.797, 2.282, 14.733], [5.624, 6.318, 14.798], [3.677, 0.073, 14.788], [3.746, 4.148, 14.851], [7.934, 0.344, 14.837], [1.502, 6.397, 14.92], [7.723, 6.477, 16.616], [5.838, 4.308, 16.631], [8.0, 2.36, 16.626], [5.777, 0.161, 16.611], [3.619, 6.33, 16.711], [1.619, 4.259, 16.644], [3.758, 2.126, 16.646], [1.649, 0.205, 16.626], [5.732, 6.419, 18.443], [3.713, 4.235, 18.443], [5.889, 2.269, 18.432], [3.71, 0.082, 18.443], [1.489, 6.381, 18.408], [7.88, 4.391, 18.429], [1.676, 2.221, 18.48], [7.897, 0.226, 18.417], [3.606, 6.354, 20.217], [1.587, 4.309, 20.249], [3.807, 2.16, 20.209], [1.639, 0.044, 20.211], [7.81, 6.449, 20.241], [5.789, 4.363, 20.247], [7.929, 2.308, 20.238], [5.798, 0.204, 20.219], [1.542, 6.336, 22.089], [7.858, 4.36, 22.107], [1.721, 2.112, 21.952], [7.903, 0.196, 21.953], [5.682, 6.515, 21.985], [3.683, 4.264, 21.991], [5.862, 2.304, 22.073], [3.705, 0.106, 22.067]]}, "structure_relaxed_in_r2scan": {"lattice_angstrom": [[8.351, 0.0, 0.0], [0.0, 8.351, 0.0], [-0.471, 2.229, 38.419]], "species": ["Pt", "Pt", "Pt", "Pt", "Pt", "Pt", "Pt", "Pt", "Pt", "Ga", "Ga", "Ga", "Ga", "Pt", "Pt", "Pt", "Pt", "Pt", "Pt", "Pt", "Sb", "Sb", "Sb", "Sb", "Pt", "Ga", "Ga", "Ga", "Ga", "As", "As", "As", "As", "Ga", "Ga", "Ga", "Ga", "Sb", "Sb", "Sb", "Sb", "Ga", "Ga", "Ga", "Ga", "As", "As", "As", "As", "Ga", "Ga", "Ga", "Ga", "Sb", "Sb", "Sb", "Sb", "Ga", "Ga", "Ga", "Ga", "As", "As", "As", "As", "Ga", "Ga", "Ga", "Ga", "Sb", "Sb", "Sb", "Sb", "Ga", "Pt", "Ga", "Ga", "Ga", "Pt", "Pt", "As", "Pt", "Pt", "As", "Ga", "Pt", "As", "Pt", "Pt", "Pt", "Ga", "Ga", "Ga", "As", "Pt", "Pt", "Pt", "Pt", "Pt", "Pt", "Pt", "Pt", "Pt", "Pt", "Pt", "Pt", "Pt", "Pt", "Pt", "Pt", "Pt", "Pt", "Pt", "Pt", "Pt", "Pt", "Pt", "Pt", "Pt", "Pt", "Pt", "Pt", "Pt", "Pt", "Pt", "Pt", "Pt", "Pt", "Pt", "Pt", "Pt", "Pt", "Pt", "Pt"], "cartesian_positions_angstrom": [[2.206, 1.874, -14.631], [6.08, 2.248, -14.634], [0.135, 8.219, -14.649], [8.228, 4.395, -14.67], [4.105, 4.166, -14.524], [4.207, 8.289, -14.502], [2.105, 6.174, -14.501], [6.297, 6.389, -14.522], [-0.038, 2.137, -13.21], [1.914, 3.94, -13.136], [6.42, 0.231, -13.123], [4.218, 6.215, -13.043], [0.012, 6.282, -12.901], [4.144, 2.061, -12.657], [6.371, 4.336, -12.546], [1.961, 8.184, -12.519], [4.729, 8.123, -11.267], [3.602, 4.368, -11.266], [8.076, 0.629, -11.001], [0.264, 3.579, -10.986], [6.034, 2.327, -10.684], [2.282, 1.853, -10.651], [5.813, 5.914, -10.442], [2.545, 6.593, -10.452], [0.001, 6.277, -10.311], [4.062, 0.223, -8.797], [4.29, 3.962, -8.792], [8.204, 8.16, -8.672], [0.146, 4.39, -8.663], [6.144, 8.36, -7.278], [6.347, 4.142, -7.291], [2.005, 0.033, -7.295], [2.207, 4.174, -7.273], [6.249, 6.245, -5.921], [6.264, 2.079, -5.901], [2.102, 6.289, -5.919], [2.088, 2.098, -5.904], [8.351, 6.264, -4.326], [0.0, 2.088, -4.326], [4.176, 6.264, -4.326], [4.176, 2.088, -4.326], [0.0, 0.0, -2.748], [0.0, 4.176, -2.748], [4.176, 0.0, -2.748], [4.176, 4.176, -2.748], [6.264, 8.351, -1.374], [6.264, 4.176, -1.374], [2.088, 0.0, -1.374], [2.088, 4.176, -1.374], [6.264, 6.264, 0.0], [6.264, 2.088, 0.0], [2.088, 6.264, 0.0], [2.088, 2.088, 0.0], [8.351, 6.264, 1.579], [0.0, 2.088, 1.579], [4.176, 6.264, 1.579], [4.176, 2.088, 1.579], [0.0, 0.0, 3.158], [0.0, 4.176, 3.158], [4.176, 0.0, 3.158], [4.176, 4.176, 3.158], [6.264, 8.351, 4.531], [6.264, 4.176, 4.531], [2.088, 0.0, 4.531], [2.088, 4.176, 4.531], [6.328, 6.244, 5.891], [6.134, 2.09, 5.973], [2.215, 6.29, 5.923], [2.049, 2.09, 5.896], [0.086, 6.389, 7.494], [8.305, 2.453, 7.468], [4.303, 5.895, 7.571], [4.01, 1.93, 7.577], [8.109, 0.349, 8.933], [6.174, 7.116, 9.04], [3.972, 8.195, 9.291], [0.206, 4.478, 9.34], [3.868, 3.908, 9.379], [0.114, 2.204, 10.702], [5.812, 3.231, 10.774], [2.187, 6.951, 10.838], [2.102, 4.474, 10.994], [8.034, 7.722, 11.16], [4.582, 1.291, 11.278], [5.758, 6.476, 11.32], [7.69, 4.879, 11.671], [2.259, 1.949, 11.978], [3.788, 6.151, 12.727], [1.722, 8.15, 12.946], [5.716, 8.424, 13.0], [7.576, 1.971, 12.972], [5.547, 4.263, 13.1], [7.774, 6.65, 13.482], [1.742, 4.48, 13.485], [1.731, 2.188, 14.471], [7.818, 4.267, 14.563], [5.811, 2.289, 14.748], [5.647, 6.359, 14.825], [3.701, 0.075, 14.8], [3.744, 4.151, 14.848], [7.932, 0.352, 14.846], [1.485, 6.375, 14.966], [7.719, 6.469, 16.647], [5.808, 4.313, 16.652], [7.97, 2.338, 16.652], [5.772, 0.19, 16.627], [3.626, 6.347, 16.696], [1.626, 4.214, 16.661], [3.738, 2.134, 16.658], [1.654, 0.198, 16.63], [5.74, 6.422, 18.445], [3.701, 4.274, 18.429], [5.869, 2.268, 18.434], [3.702, 0.085, 18.437], [1.5, 6.363, 18.412], [7.873, 4.383, 18.443], [1.64, 2.207, 18.48], [7.892, 0.2, 18.416], [3.631, 6.365, 20.183], [1.594, 4.294, 20.223], [3.773, 2.188, 20.161], [1.638, 0.061, 20.174], [7.815, 6.442, 20.214], [5.773, 4.353, 20.212], [7.908, 2.296, 20.208], [5.794, 0.194, 20.183], [1.554, 6.331, 22.012], [7.844, 4.36, 22.066], [1.709, 2.115, 21.911], [7.914, 0.196, 21.895], [5.694, 6.494, 21.947], [3.678, 4.26, 21.945], [5.833, 2.296, 22.001], [3.718, 0.109, 21.994]]}}, {"contact_face": "(110)", "contact_strains_percent": [6.0, -0.1], "area_angstrom2": 69.7, "formula": "As16Ga37Pt60Sb19", "electron_barrier_eV": 0.36, "hole_barrier_eV": 0.05, "interface_energy_J_per_m2": null, "k_mesh": [4, 4, 1], "largest_force_eV_per_angstrom": 0.073, "relaxation_settled": true, "thickest_mixed_layer_angstrom": 3.2, "contact_atoms": 60, "contact_atoms_over_3.6_angstrom_from_the_semiconductors": 26, "structure_from_the_learned_potential": {"lattice_angstrom": [[8.351, 0.0, 0.0], [0.0, 8.351, 0.0], [-1.363, 0.98, 39.32]], "species": ["Pt", "Pt", "Pt", "Pt", "Pt", "Pt", "Pt", "Pt", "Pt", "Pt", "Pt", "Pt", "Ga", "Ga", "Ga", "Ga", "Pt", "Sb", "Pt", "Pt", "Pt", "Pt", "Sb", "Sb", "Pt", "Sb", "Pt", "Ga", "Ga", "Ga", "Ga", "As", "As", "As", "As", "Ga", "Ga", "Ga", "Ga", "Sb", "Sb", "Sb", "Sb", "Ga", "Ga", "Ga", "Ga", "As", "As", "As", "As", "Ga", "Ga", "Ga", "Ga", "Sb", "Sb", "Sb", "Sb", "Ga", "Ga", "Ga", "Ga", "As", "As", "As", "As", "Ga", "Ga", "Ga", "Ga", "Sb", "Sb", "Sb", "Sb", "Ga", "Ga", "Ga", "Ga", "As", "As", "As", "As", "Ga", "Ga", "Ga", "Ga", "Pt", "Sb", "Sb", "Pt", "Pt", "Pt", "Pt", "Pt", "Ga", "Pt", "Pt", "Pt", "Sb", "Pt", "Pt", "Pt", "Pt", "Pt", "Pt", "Pt", "Pt", "Pt", "Pt", "Pt", "Pt", "Pt", "Pt", "Pt", "Pt", "Pt", "Pt", "Pt", "Pt", "Pt", "Pt", "Pt", "Pt", "Pt", "Pt", "Pt", "Pt", "Pt", "Pt", "Pt", "Pt"], "cartesian_positions_angstrom": [[2.781, 7.663, -15.618], [8.373, 3.503, -15.656], [8.333, 7.645, -15.633], [2.795, 3.489, -15.59], [5.54, 7.668, -15.456], [5.562, 3.554, -15.381], [1.31, 1.402, -14.317], [6.936, 1.268, -14.168], [7.097, 5.652, -14.091], [1.451, 5.447, -14.093], [4.308, 5.694, -13.912], [4.135, 1.607, -13.976], [8.147, 3.347, -13.225], [3.078, 3.719, -13.064], [5.083, 7.949, -12.86], [8.279, 7.689, -12.99], [2.519, 7.689, -12.947], [5.95, 4.921, -11.867], [6.064, 2.339, -11.858], [2.247, 1.71, -11.8], [1.258, 4.151, -11.348], [6.7, 8.254, -11.044], [2.318, 6.48, -10.736], [8.334, 1.969, -10.349], [8.028, 6.109, -10.342], [4.147, 2.114, -10.085], [4.85, 6.412, -10.042], [8.172, 7.974, -8.714], [0.087, 4.296, -8.743], [4.216, 4.433, -8.707], [4.17, 8.262, -8.578], [6.233, 8.351, -7.194], [6.318, 4.176, -7.337], [1.992, -0.006, -7.348], [2.121, 4.21, -7.31], [6.273, 6.228, -5.899], [6.276, 2.129, -5.906], [2.076, 6.285, -5.924], [2.075, 2.093, -5.95], [8.351, 6.264, -4.326], [0.0, 2.088, -4.326], [4.176, 6.264, -4.326], [4.176, 2.088, -4.326], [0.0, 0.0, -2.748], [0.0, 4.176, -2.748], [4.176, 0.0, -2.748], [4.176, 4.176, -2.748], [6.264, 8.351, -1.374], [6.264, 4.176, -1.374], [2.088, 0.0, -1.374], [2.088, 4.176, -1.374], [6.264, 6.264, 0.0], [6.264, 2.088, 0.0], [2.088, 6.264, 0.0], [2.088, 2.088, 0.0], [8.351, 6.264, 1.579], [0.0, 2.088, 1.579], [4.176, 6.264, 1.579], [4.176, 2.088, 1.579], [0.0, 0.0, 3.158], [0.0, 4.176, 3.158], [4.176, 0.0, 3.158], [4.176, 4.176, 3.158], [6.264, 8.351, 4.531], [6.264, 4.176, 4.531], [2.088, 0.0, 4.531], [2.088, 4.176, 4.531], [6.241, 6.27, 5.924], [6.254, 2.083, 5.905], [2.108, 6.269, 5.926], [2.096, 2.083, 5.907], [-0.002, 2.092, 7.456], [8.349, 6.279, 7.467], [4.177, 2.043, 7.514], [4.176, 6.264, 7.566], [-0.01, 4.183, 9.02], [-0.003, 0.016, 9.044], [4.191, 4.121, 9.101], [4.182, 8.358, 9.204], [2.045, 4.166, 10.423], [6.313, 4.142, 10.453], [6.364, 0.042, 10.534], [1.994, 0.074, 10.524], [6.613, 6.255, 11.84], [1.785, 6.278, 11.81], [1.626, 2.207, 11.981], [6.733, 2.144, 11.991], [0.044, 5.077, 13.062], [4.132, 4.464, 13.069], [4.121, 0.18, 13.123], [0.004, 2.294, 13.86], [5.534, 2.3, 14.147], [5.692, 6.489, 14.148], [2.674, 6.493, 14.151], [2.763, 2.372, 14.17], [0.082, 7.067, 14.348], [6.956, 0.319, 15.463], [1.452, 0.357, 15.526], [1.36, 4.43, 15.519], [6.999, 4.284, 15.464], [4.202, 4.468, 15.724], [4.194, 0.25, 15.742], [0.02, 2.326, 16.805], [0.021, 6.558, 16.85], [5.585, 6.579, 16.974], [2.785, 6.551, 16.993], [5.556, 2.34, 17.0], [2.793, 2.391, 17.014], [6.983, 0.285, 18.249], [6.973, 4.484, 18.186], [1.416, 0.289, 18.31], [1.405, 4.479, 18.265], [4.165, 0.299, 18.464], [4.186, 4.49, 18.448], [0.007, 2.392, 19.558], [0.013, 6.558, 19.638], [2.792, 2.4, 19.756], [2.799, 6.56, 19.755], [5.58, 2.397, 19.71], [5.584, 6.568, 19.706], [1.406, 4.483, 20.983], [1.414, 0.291, 21.014], [4.181, 4.49, 21.171], [4.19, 0.309, 21.152], [6.979, 4.482, 20.942], [6.975, 0.295, 20.957], [2.823, 6.571, 22.518], [2.811, 2.404, 22.508], [5.6, 6.547, 22.439], [5.578, 2.419, 22.417], [0.041, 6.567, 22.393], [0.014, 2.376, 22.275]]}, "structure_relaxed_in_r2scan": {"lattice_angstrom": [[8.351, 0.0, 0.0], [0.0, 8.351, 0.0], [-1.345, 1.028, 39.304]], "species": ["Pt", "Pt", "Pt", "Pt", "Pt", "Pt", "Pt", "Pt", "Pt", "Pt", "Pt", "Pt", "Ga", "Ga", "Ga", "Ga", "Pt", "Sb", "Pt", "Pt", "Pt", "Pt", "Sb", "Sb", "Pt", "Sb", "Pt", "Ga", "Ga", "Ga", "Ga", "As", "As", "As", "As", "Ga", "Ga", "Ga", "Ga", "Sb", "Sb", "Sb", "Sb", "Ga", "Ga", "Ga", "Ga", "As", "As", "As", "As", "Ga", "Ga", "Ga", "Ga", "Sb", "Sb", "Sb", "Sb", "Ga", "Ga", "Ga", "Ga", "As", "As", "As", "As", "Ga", "Ga", "Ga", "Ga", "Sb", "Sb", "Sb", "Sb", "Ga", "Ga", "Ga", "Ga", "As", "As", "As", "As", "Ga", "Ga", "Ga", "Ga", "Pt", "Sb", "Sb", "Pt", "Pt", "Pt", "Pt", "Pt", "Ga", "Pt", "Pt", "Pt", "Sb", "Pt", "Pt", "Pt", "Pt", "Pt", "Pt", "Pt", "Pt", "Pt", "Pt", "Pt", "Pt", "Pt", "Pt", "Pt", "Pt", "Pt", "Pt", "Pt", "Pt", "Pt", "Pt", "Pt", "Pt", "Pt", "Pt", "Pt", "Pt", "Pt", "Pt", "Pt", "Pt"], "cartesian_positions_angstrom": [[2.77, 7.625, -15.642], [8.363, 3.473, -15.689], [8.34, 7.621, -15.668], [2.796, 3.46, -15.61], [5.525, 7.651, -15.432], [5.56, 3.555, -15.353], [1.302, 1.385, -14.34], [6.954, 1.278, -14.217], [7.113, 5.66, -14.068], [1.451, 5.405, -14.151], [4.335, 5.688, -13.892], [4.126, 1.596, -13.991], [8.181, 3.344, -13.25], [3.071, 3.71, -13.08], [5.096, 7.964, -12.849], [8.253, 7.714, -13.041], [2.492, 7.655, -13.003], [5.976, 4.878, -11.857], [6.08, 2.293, -11.896], [2.262, 1.682, -11.819], [1.263, 4.144, -11.347], [6.716, 8.217, -11.022], [2.291, 6.485, -10.754], [8.334, 1.965, -10.384], [8.049, 6.082, -10.303], [4.154, 2.149, -10.097], [4.799, 6.408, -10.098], [8.171, 7.963, -8.686], [0.077, 4.257, -8.715], [4.215, 4.44, -8.716], [4.199, 8.273, -8.607], [6.236, 8.366, -7.168], [6.31, 4.197, -7.315], [1.999, -0.0, -7.354], [2.127, 4.217, -7.297], [6.273, 6.241, -5.883], [6.275, 2.141, -5.892], [2.073, 6.295, -5.915], [2.08, 2.09, -5.946], [8.351, 6.264, -4.326], [0.0, 2.088, -4.326], [4.176, 6.264, -4.326], [4.176, 2.088, -4.326], [0.0, 0.0, -2.748], [0.0, 4.176, -2.748], [4.176, 0.0, -2.748], [4.176, 4.176, -2.748], [6.264, 8.351, -1.374], [6.264, 4.176, -1.374], [2.088, 0.0, -1.374], [2.088, 4.176, -1.374], [6.264, 6.264, 0.0], [6.264, 2.088, 0.0], [2.088, 6.264, 0.0], [2.088, 2.088, 0.0], [8.351, 6.264, 1.579], [0.0, 2.088, 1.579], [4.176, 6.264, 1.579], [4.176, 2.088, 1.579], [0.0, 0.0, 3.158], [0.0, 4.176, 3.158], [4.176, 0.0, 3.158], [4.176, 4.176, 3.158], [6.264, 8.351, 4.531], [6.264, 4.176, 4.531], [2.088, 0.0, 4.531], [2.088, 4.176, 4.531], [6.243, 6.27, 5.921], [6.249, 2.08, 5.903], [2.107, 6.268, 5.923], [2.097, 2.08, 5.904], [-0.004, 2.085, 7.447], [8.349, 6.274, 7.464], [4.173, 2.028, 7.509], [4.176, 6.265, 7.558], [-0.014, 4.172, 9.001], [-0.013, 0.012, 9.034], [4.183, 4.115, 9.07], [4.176, 8.345, 9.203], [2.041, 4.154, 10.404], [6.302, 4.131, 10.425], [6.36, 0.023, 10.54], [1.979, 0.053, 10.526], [6.592, 6.223, 11.856], [1.756, 6.252, 11.828], [1.621, 2.212, 11.982], [6.719, 2.156, 11.986], [0.016, 5.059, 13.088], [4.116, 4.459, 13.135], [4.098, 0.204, 13.172], [-0.005, 2.303, 13.85], [5.532, 2.299, 14.178], [5.629, 6.528, 14.169], [2.688, 6.511, 14.17], [2.758, 2.358, 14.201], [0.088, 7.12, 14.275], [6.969, 0.322, 15.467], [1.456, 0.342, 15.565], [1.434, 4.425, 15.537], [7.034, 4.364, 15.538], [4.239, 4.449, 15.779], [4.201, 0.273, 15.796], [0.025, 2.353, 16.787], [0.037, 6.563, 16.813], [5.586, 6.603, 16.989], [2.801, 6.546, 17.018], [5.575, 2.324, 17.033], [2.812, 2.382, 17.058], [6.98, 0.279, 18.242], [6.972, 4.496, 18.185], [1.408, 0.29, 18.309], [1.41, 4.472, 18.269], [4.14, 0.294, 18.5], [4.186, 4.502, 18.47], [0.009, 2.388, 19.53], [0.013, 6.559, 19.592], [2.802, 2.413, 19.793], [2.801, 6.551, 19.778], [5.572, 2.397, 19.718], [5.581, 6.577, 19.714], [1.406, 4.489, 20.976], [1.421, 0.292, 20.99], [4.188, 4.503, 21.189], [4.196, 0.308, 21.18], [6.99, 4.489, 20.916], [6.98, 0.305, 20.939], [2.83, 6.578, 22.526], [2.819, 2.42, 22.513], [5.611, 6.559, 22.439], [5.595, 2.44, 22.393], [0.041, 6.577, 22.333], [0.031, 2.39, 22.24]]}}], "notes_on_the_results": {"why_null": "Values of interface_energy_J_per_m2 and interface_energy_with_no_reservoir_J_per_m2 that aren't known to be sound are left out.", "notes": ["at electron barriers under 0.19 eV the Fermi level is inside r²SCAN's own conduction band, whose electrons may hold the barrier up", "in all of its cells the two crystals have mixed, so the interface isn't abrupt: the barrier there is that of the mixed layer found, and not of the contact's own crystal and face, and the interface energy includes the heat of that reaction, as far as this thin cell and short search let it go", "the search could add or remove atoms at the chemical potentials given, as if from a reservoir", "along (001) this ordered alloy is a stack of pure planes, and the search tried only three of each face's four endings, so which parent compound's layer meets the contact, and a surplus of up to a plane, may come from that limit or from only a slight preference"]}, "run_times": ["structure search with the learned potential PET-MAD, 5 runs (124 to 139 atoms): 414 to 757 s each on 16 vCPUs (AMD EPYC, Intel Xeon).", "r²SCAN relaxation in our DFT code, 4 runs (129 to 139 atoms): 250 to 480 s each on 16 vCPUs (AMD EPYC, Intel Xeon).", "r²SCAN single point in our DFT code (129 atoms): 2,789 s on 16 vCPUs (Intel Xeon).", "r²SCAN single point in our DFT code (139 atoms): 171 s on 60 vCPUs (AMD EPYC).", "r²SCAN single point in our DFT code, 2 runs (132 to 134 atoms): 353 to 411 s each on 16 vCPUs (AMD EPYC, Intel Xeon)."]}